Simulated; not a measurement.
{"formula": "Gd2FeSbO7", "space_group": "Imma", "property": "band gap", "method": {"name": "HSE06, without phonons or spin–orbit coupling, but for the values that name the coupling", "program": "dft", "known_error": "In our tests on 44 magnetic insulators of 3d metals, HSE06 missed the measured gap, mostly an edge of absorption, by 0.7 eV on average, and was usually too wide."}, "notes": ["Excitations within a partly filled d shell can absorb light far below this gap.", "That is with the moments along c, and is only an estimate, since a magnet's band edges may be other states in the two methods.", "Coordinates of k are in the reciprocal axes of the conventional cell.", "The remaining notes are on the crystal's structure and ground state.", "r²SCAN+U can choose the wrong magnetic order, or give one to a crystal that really has none."], "caution": "The crystal's structure or ground state is in some doubt; see the notes after the results.", "values": {"band_gap_eV": 3.4, "gap_type": "indirect", "valence_top_at": "zone-boundary point k = (0.5, 0.5, 0)", "conduction_bottom_at": "Γ", "least_direct_gap_eV": 3.61, "least_direct_gap_at": "zone-boundary point k = (0.5, 0.5, 0)", "band_gap_with_spin_orbit_eV": 3.4, "sizes_of_the_largest_moments_within_atomic_spheres_μB": {"Gd": 6.86, "Fe": 4.07}}, "measured": ["Measured on Gd2FeSbO7 (cubic pyrochlore, Fd-3m): band gap 2.15 eV (powder, UV-visible absorption)."], "structure": {"cell": {"a": 7.253, "b": 7.364, "c": 10.297}, "sites": [["Gd", "4a", 0, 0, 0], ["Gd", "4c", 0.25, 0.25, 0.25], ["Fe", "4d", 0.25, 0.25, 0.75], ["Sb", "4b", 0, 0, 0.5], ["O", "4e", 0, 0.25, 0.1265], ["O", "4e", 0, 0.25, 0.4234], ["O", "4e", 0, 0.25, 0.8356], ["O", "16j", 0.2016, 0.0374, 0.6253]], "relaxed_in": "r²SCAN+U (U = 2.5 eV on Fe)", "starting_structure": "a calculated one from the Materials Project"}, "ground_state": {"method": "r²SCAN+U", "program": "dft", "energy_above_hull_meV_per_atom": 0, "band_gap_eV": 2.44, "band_gap_with_spin_orbit_eV": 2.43, "magnetic_order": "antiferromagnetic", "kind_of_order_is_decided_in_this_method": false}, "notes_on_the_results": {"notes": ["Spin–orbit coupling doesn't change the gap in r²SCAN+U on this structure, and so is taken not to change HSE06's.", "The remaining notes are on the crystal's structure and ground state.", "The magnetic order is undecided, since the lowest states are too close to rank with confidence."]}, "run_times": {"this_property": ["HSE06 single point with band energies (22 atoms, 3×3×3 k-mesh, bands at 5 k-points, spin-polarised): 2.1 min on 16 vCPUs (Intel Xeon)."]}}